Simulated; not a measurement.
{"formula": "AgVF6", "space_group": "P4_2/mcm", "property": "Seebeck coefficient against doping and temperature", "of": {"carriers": "holes"}, "method": {"name": "Boltzmann equation at a constant relaxation time, on HSE06's bands with spin–orbit coupling, as our own script fitted them to its levels and r²SCAN's", "program": "The DFT code and BoltzTraP2 26.3.1", "known_error": "In our only tests with gaps over 1 eV in r²SCAN, on three oxides and TiCoSb, whose gaps reach 2.2 eV, it fell short of all 14 measured coefficients, typically by a third. Our checks add no k-points between the lines that a note describes, so a value can occasionally be off by several times what they show, above all where many bands cross near an edge, as in a supercell."}, "notes": ["Each mass is that of one parabolic band with as many holes and the same conductivity or Seebeck coefficient.", "The values without an axis are for grains of all orientations side by side.", "While one sign of carrier conducts, the coefficient depends on how the relaxation time changes with energy, and not on its length. The second set of values has scattering in proportion to the density of states, which in doped crystals missed measurements by more, nearly always falling short, and sometimes had the wrong sign.", "Doping only moves the Fermi level in the static crystal's bands, which is crude at 10²¹ per cm³. Phonon drag and polarons are left out, and whether the crystal can be so doped or so heated isn't calculated.", "The remaining notes are on the crystal's structure and ground state.", "r²SCAN puts Cu's and Ag's filled d levels too high, so such a compound's gap is typically 1 to 2 eV too narrow, and can close."], "caution": "Some of these results are doubtful; see the notes after them.", "values": {"net_doping_per_cm3": [1e+18, 1e+19, 1e+20, 1e+21], "seebeck_coefficient_microvolt_per_K": {"300 K": [738, 540, 346, 166], "600 K": [814, 616, 418, 221], "900 K": [848, 650, 451, 252]}, "seebeck_coefficient_with_scattering_by_density_of_states_microvolt_per_K": {"300 K": [605, 407, 214, 54], "600 K": [734, 536, 338, 149], "900 K": [793, 595, 396, 201]}, "seebeck_coefficient_by_axis_microvolt_per_K": {"a": {"300 K": [731, 533, 339, 160], "600 K": [810, 612, 413, 216], "900 K": [844, 646, 447, 249]}, "c": {"300 K": [755, 557, 362, 179], "600 K": [824, 626, 427, 230], "900 K": [856, 657, 459, 260]}}, "conductivity_over_relaxation_time_1e18_per_ohm_m_s": {"300 K": [0.0056, 0.056, 0.54, 4.5], "600 K": [0.0028, 0.028, 0.28, 2.5], "900 K": [0.0018, 0.018, 0.17, 1.6]}, "conductivity_over_relaxation_time_by_axis_1e18_per_ohm_m_s": {"a": {"300 K": [0.006, 0.06, 0.58, 4.7], "600 K": [0.0028, 0.028, 0.28, 2.5], "900 K": [0.0018, 0.018, 0.17, 1.6]}, "c": {"300 K": [0.0048, 0.048, 0.47, 4.1], "600 K": [0.0027, 0.027, 0.26, 2.4], "900 K": [0.0017, 0.017, 0.17, 1.6]}}, "fermi_level_below_the_valence_band_top_eV": {"300 K": [-0.15, -0.09, -0.03, 0.04], "600 K": [-0.38, -0.26, -0.15, -0.02], "900 K": [-0.64, -0.46, -0.28, -0.1]}, "conductivity_mass_in_electron_masses": {"300 K": [5.0, 5.0, 5.2, 6.3], "600 K": [10, 10, 10, 11], "900 K": [16, 16, 16, 17]}, "seebeck_mass_in_electron_masses": {"300 K": [6.6, 6.7, 6.8, 7.1], "600 K": [6.0, 6.0, 6.0, 5.7], "900 K": [5.2, 5.2, 5.2, 5.0]}, "highest_power_factor_over_relaxation_time_1e10_W_per_m_K2_s": {"300 K": 12, "600 K": 12, "900 K": 10}, "doping_at_that_power_factor_per_cm3": {"300 K": 8e+20, "600 K": 1e+21, "900 K": 1e+21}, "seebeck_coefficient_at_that_power_factor_microvolt_per_K": {"300 K": 180, "600 K": 221, "900 K": 252}, "gap_of_these_bands_eV": 2.4}, "structure": {"cell": {"a": 4.79, "c": 9.139}, "sites": [["Ag", "2b", 0, 0, 0.25], ["V", "2c", 0.5, 0.5, 0], ["F", "4i", 0.236, 0.236, 0], ["F", "8o", 0.3128, 0.3128, 0.3624]], "relaxed_in": "r²SCAN", "starting_structure": "a guess, made by putting other elements into another crystal's structure, and relaxing or resizing it with learned potentials"}, "ground_state": {"method": "r²SCAN", "program": "dft", "energy_above_hull_meV_per_atom": 7, "magnetic_order": "none"}, "notes_on_the_results": {"notes": ["The holes are so heavy that they may hop rather than move in bands, which the calculation assumes.", "The bands are r²SCAN's, corrected by a fit to HSE06's own levels at 36 k-points. Near the edges the fit misses a point that is left out of it by about 2 meV, on average.", "The bands have a gap of 2.40 eV, against a gap of 1.23 eV in r²SCAN with spin–orbit coupling.", "Within 0.3 eV of their top, the valence bands have maxima at M (one valley), at a point near k = (0.29, 0.29, 0.5) (4 valleys, 0.04 eV lower), at X (2 valleys, 0.05 eV lower), at Γ (one valley, 0.07 eV lower) and further off at other points. Here k is in the reciprocal axes of the conventional cell. Valleys with a barrier of under 15 meV between them count as one. Where two bands cross, the interpolation can make the crossing look like a valley.", "The sums count the calculated bands' states within 1.2 eV of the band edges, with BoltzTraP2's limit on the Fermi function's argument (fd._FD_XMAX) set to 60. For the second set, our script finds the mean squared velocity at each energy in bins of 0.005 meV, on up to eight randomly shifted k-meshes.", "BoltzTraP2 interpolated the bands from 140 k-points that symmetry leaves distinct, and misses further points near the edges by about 1 meV. The crystal's lattice planes lie up to 9.1 Å apart, so each k-point near a band edge was put on a line of 12 across the zone, at right angles to those planes. As a check, the sums were repeated with lines of half as many, and with a Fourier series that is smoother from one line to the next, each time with other random shifts. That changes the given tables of Seebeck coefficients and conductivities by 2% or less, with a coefficient's size taken as at least 86 μV/K and at most 500.", "The highest power factor is sought among the dopings of 10¹⁷ to 10²¹ per cm³ that give the coefficient the carriers' own sign, and leave the Fermi level within 0.5 eV of the gap. At 600 and 900 K it is still rising at one of those limits.", "The remaining notes are on the crystal's structure and ground state.", "The crystal lies 7 meV per atom above another structure of this formula, one from Alexandria in space group R-3."]}, "run_times": {"this_property": ["r²SCAN+SOC single point with band energies, 4 runs (16 atoms, 75 k-points): from 7 s (bands at 6 k-points) to 22 s (bands at 35 k-points) on 16 vCPUs (Intel Xeon), summing to 60 s.", "Gaussian-process model of a hybrid's correction to the bands, 3 runs: 1 to 2 s each on 4 vCPUs (AMD EPYC), summing to 4 s.", "HSE06+SOC single point with band energies, 2 runs (16 atoms, 18 k-points, light settings): 99 s (bands at 12 k-points) and 3.4 min (bands at 18 k-points) on 16 vCPUs (Intel Xeon).", "r²SCAN+SOC single point with band energies, 2 runs (16 atoms, 75 k-points): 20 s (bands at 54 k-points) and 27 s (bands at 55 k-points) on 16 vCPUs (Intel Xeon).", "BoltzTraP2, band interpolation and Boltzmann transport, 3 runs (16 atoms, 16 bands): from 27 s (77 irreducible k-points) to 37 s (140 irreducible k-points) on 4 vCPUs (AMD EPYC), summing to 94 s.", "BoltzTraP2, band interpolation and search for valleys (16 atoms, 16 bands, 37 irreducible k-points): 4 s on 4 vCPUs (AMD EPYC).", "Together these used 1.9 vCPU-hours."]}}